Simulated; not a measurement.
{"formula": "Zr6CuSb2", "space_group": "P-62m", "property": "relaxed structure and formation energy", "method": {"name": "r²SCAN", "program": "dft", "known_error": "On compounds other than oxides and halides in our tests, it missed measured formation enthalpies by 0.06 eV per atom and volumes by 1.6% on average. Its competing phases and elements may have used any of our builds. Put on one zero, their energies agreed within 0.13 meV per atom in nine of ten, but about one magnetic run in fifty ended in another state."}, "notes": ["A learned potential took the relaxation's first steps, and DFT finished it. No distortion of lower symmetry was looked for, except any that an order of spins or orbitals brings, so the crystal may be unstable against one.", "The values with spin–orbit coupling rest on a further run, with no atom moved. All the others leave it out.", "The hull is built from a list of measured and predicted phases of these elements, in the same method. Most of those were relaxed by a learned potential and then loosely by DFT, which in a few left the potential's cell as it was.", "In our tests the cohesive energies of 22 transition metals missed by 0.4 eV per atom on average, and a compound carries its elements' errors in proportion.", "The states at the Fermi level are averaged over about 0.1 eV.", "A label such as Zr1 counts that element's sites, in the structure's order.", "The formation energy is relative to ω-Zr (lower in r²SCAN than its usual form), fcc Cu and rhombohedral Sb.", "Our list of phases has no other structure of this formula, so none was compared."], "values": {"formation_energy_eV_per_atom": -0.58, "energy_above_hull_meV_per_atom": 0, "cohesive_energy_eV_per_atom": 5.37, "band_gap_eV": 0.0, "states_at_fermi_level_per_eV_per_atom": 0.77, "unenhanced_sommerfeld_coefficient_mJ_per_K2_per_mol_of_atoms": 1.81, "density_g_per_cm3": 7.28, "volume_Å3_per_atom": 21.65, "magnetic_order": "none", "formation_energy_with_spin_orbit_eV_per_atom": -0.58, "band_gap_with_spin_orbit_eV": 0.0, "states_at_fermi_level_with_spin_orbit_per_eV_per_atom": 0.77, "dimensions_of_bonding": 3, "is_polar": false, "nearest_neighbours_Å": {"Zr–Cu": 2.65, "Zr–Sb": 2.99}, "neighbours": {"Zr1": "4 Sb at 3.01 Å, 1 Cu at 3.12 Å and 8 Zr (4 at 3.31, 2 at 3.32 and 2 at 3.77 Å)", "Zr2": "2 Cu at 2.65 Å (90° apart), 2 Sb at 2.99 Å and 10 Zr (8 at 3.24 to 3.32 and 2 at 3.77 Å)", "Cu": "9 Zr (6 at 2.65 and 3 at 3.12 Å)", "Sb": "9 Zr (3 at 2.99 and 6 at 3.01 Å)"}, "shortest_distances_of_other_pairs_Å": {"Cu–Cu": 3.77, "Sb–Sb": 3.77}, "lowest_mixture_of_other_formulas": [{"formula": "Zr3Sb", "space_group": "I-4", "share_of_atoms": 0.69, "formation_energy_eV_per_atom": -0.577, "structure_is_from": "the Materials Project"}, {"formula": "Zr7Cu10", "space_group": "Cmce", "share_of_atoms": 0.161, "formation_energy_eV_per_atom": -0.183, "structure_is_from": "the Materials Project"}, {"formula": "Zr5CuSb3", "space_group": "P6_3/mcm", "share_of_atoms": 0.149, "formation_energy_eV_per_atom": -0.776, "structure_is_from": "the Materials Project"}], "energy_above_that_mixture_meV_per_atom": -37}, "structure": {"cell": {"a": 7.728, "c": 3.768}, "sites": [["Zr", "3f", 0.4037, 0, 0], ["Zr", "3g", 0.7582, 0, 0.5], ["Cu", "1a", 0, 0, 0], ["Sb", "2d", "1/3", "2/3", 0.5]], "relaxed_in": "r²SCAN", "before_relaxation": {"source": "a calculated one from the Alexandria database", "space_group": "P-62m", "cell": {"a": 7.762, "c": 3.768}, "sites": [["Zr", "3f", 0.4023, 0, 0], ["Zr", "3g", 0.7564, 0, 0.5], ["Cu", "1a", 0, 0, 0], ["Sb", "2d", "1/3", "2/3", 0.5]]}}, "notes_on_the_results": {"notes": ["The relaxed crystal is itself among the listed phases, one built by analogy with a form of Zr₆CuBi₂.", "No lower state came from starting with parallel or opposed spins."]}, "run_times": {"relaxation_and_ground_state": ["The learned potential PET-MAD, first guess at the structure, which DFT may not use (9 atoms): 10 s on 4 vCPUs (Intel Xeon).", "r²SCAN single point, 13 runs (9 atoms): from 11 s (360 k-points, light settings) to 42 s (250 k-points, spin-polarised, light settings) on 4 vCPUs (AMD EPYC), summing to 5.9 min.", "r²SCAN single point, 4 runs (18 atoms, spin-polarised, light settings): from 19 s (5×5×5 k-mesh) to 40 s (180 k-points) on 16 vCPUs (AMD EPYC), summing to 1.9 min.", "r²SCAN relaxation (9 atoms, 250 k-points, 5 steps): 26 s on 4 vCPUs (AMD EPYC).", "r²SCAN single point with band energies (9 atoms, 275 k-points, bands at 128 k-points): 17 s on 16 vCPUs (AMD EPYC).", "r²SCAN single point with density of states (9 atoms, 128 k-points, 1,024-point k-mesh for the density of states): 21 s on 4 vCPUs (AMD EPYC).", "r²SCAN+SOC single point with density of states (9 atoms, 128 k-points, 1,024-point k-mesh for the density of states): 21 s on 16 vCPUs (AMD EPYC).", "Together these used 68 vCPU-minutes."]}}